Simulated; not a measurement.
{"formula": "NbS2", "space_group": "P6_3/mmc", "property": "Raman spectrum", "method": {"name": "harmonic modes at Γ, from force constants by displacements in r²SCAN+rVV10", "program": "The DFT code, with our own scripts for the modes and their symmetries", "known_error": "In our tests on 11 magnets with a gap, ten of them with a U, half of 62 measured Raman lines were met within 1.2%, and nine in ten within 3.8%."}, "notes": ["Only a few kinds of bond are examined in naming a mode's motion, so it may also stretch others.", "The magnetic order has less symmetry than the atoms, and the modes are averaged over its domains, so any splitting that it causes is left out.", "Scattering by magnons is left out.", "The remaining notes are on the crystal's structure and ground state.", "r²SCAN+rVV10 can choose the wrong magnetic order, or give one to a crystal that really has none."], "caution": "The crystal's structure or ground state is in some doubt; see the notes after the results.", "values": {"lines_allowed_by_symmetry": 4, "strongest_line_cm-1": null, "strongest_line_percent_of_area": null, "strongest_line_efficiency_1e-9_per_cm_per_sr": null, "total_efficiency_1e-9_per_cm_per_sr": null, "lines": [{"frequency_cm-1": 32, "symmetry": "E2g", "kinetic_energy_and_motion": "Nb 60%, S 40%"}, {"frequency_cm-1": 219, "symmetry": "E1g", "kinetic_energy_and_motion": "S 100%"}, {"frequency_cm-1": 324, "symmetry": "E2g", "kinetic_energy_and_motion": "S 60%, Nb 40%; stretches Nb–S"}, {"frequency_cm-1": 388, "symmetry": "A1g", "kinetic_energy_and_motion": "S 100%"}], "optical_modes_by_where_symmetry_allows_them": {"Raman": "A1g + E1g + 2E2g", "infrared": "A2u + E1u", "neither Raman nor infrared": "2B1g + B2u + E2u"}}, "structure": {"cell": {"a": 3.34, "c": 12.14}, "sites": [["Nb", "2b", 0, 0, 0.25], ["S", "4f", "1/3", "2/3", 0.1216]], "relaxed_in": "r²SCAN+rVV10", "starting_structure": "a calculated one from the Materials Project"}, "ground_state": {"method": "r²SCAN+rVV10", "program": "dft", "energy_above_hull_meV_per_atom": 0, "magnetic_order": "antiferromagnetic"}, "notes_on_the_results": {"notes": ["The lines' areas aren't calculated. The DFT code gives a magnet's only in a GGA, and in PBEsol without a U this one has no gap, or almost none.", "A separate calculation of its harmonic spectrum, by frozen waves, found no imaginary mode at its own wavevectors.", "The remaining notes are on the crystal's structure and ground state.", "In its magnetic order, a distortion shifts atoms by up to 0.02 Å, which is averaged out in the structure that is given.", "Calculated moments can open a gap as narrow as this crystal's in one that is really a metal, as r²SCAN's do in TaSe₂, though a real gap may also be wider."]}, "run_times": {"this_property": ["r²SCAN+rVV10 finite-difference Γ-point phonons with their ground state, 2 runs (24 atoms, spin-polarised): 34 min (108 k-points) and 63 min (336 k-points) on 16 vCPUs (AMD EPYC).", "PBEsol single point (24 atoms, 24 k-points, spin-polarised): 18 s on 4 vCPUs (AMD EPYC).", "Together these used 26 vCPU-hours."]}}